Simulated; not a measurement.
{"material": "amorphous SiO₂/largely crystalline HfO₂ with an oxide layer of 50% Ba and 50% Li", "family": "dipole layers between amorphous silica and largely crystalline hafnia", "design": {"dopant": "Li", "codopant": "Ba", "share": 50}, "added_cations_1e14_per_cm2": {"Ba": 3.63, "Li": 3.63}, "method": "Learned potentials made this structure. NEP89 quenched the two films, and PET-MAD relaxed them, and then, with every mass set to 25 u, melted the middle of the stack at 5000 K, held it at 3200 K for 4.5 ps, cooled it to 1400 K in 9 ps and then to 100 K, and relaxed it. r²SCAN at 500 eV (PAW, Γ point, dipole correction) then relaxed it for up to 12 steps, towards 0.12 eV/Å. Atoms tagged 0 stayed where the potentials put them, and those tagged 2 moved as one body. The undoped stacks' and crystalline oxides' values were calculated beforehand in the DFT code, with the same PAW files. A threshold shift is the vacuum step of a blank, which is the same stack with a layer of HfO₂, less this stack's.", "check_against_measurements": "This method missed its check: for six elements, differences between mean shifts were 0.32 V off, where 0.25 was allowed and predicting no change gives 0.44. That supports a large change's direction, and not its size. The other quantities are unchecked. No measured shift was compared for Ba. No measured shift was compared for Li.", "limits": "There is no silicon channel, gate metal or fixed charge, and the layer was put at the interface by hand. The potentials have no explicit long-range electrostatics. PET-MAD's energies favour large dipoles more than r²SCAN's do, so it probably exaggerates differences between layers. The slab's free faces can set its gap. The melt's height is fixed by an assumed volume for each oxide, which the added thickness mostly repeats.", "note": "This is one small glass. Its step scatters from glass to glass by 0.6 to 1.2 V, depending on the layer, so only the mean of many is a prediction. A state's shares are as the DFT code divides it among the atoms, and another division would give other shares.", "zero_of_the_shifts": "The blank only adds HfO₂ to HfO₂, which should shift nothing, yet its vacuum step lies 0.26 ± 0.05 V from that of the stack with no layer, for an unknown cause. So the zero of these shifts is unsure by about that much, and those from the blank were mostly more negative than the measured ones.", "threshold_shift_of_all_cells_V": {"mean": -1.158, "standard_error": 0.077, "cells": 126, "mean_from_the_stack_with_no_layer": -0.893}, "r2SCAN": {"vacuum_step_hafnia_less_silica_eV": 0.353, "slab_gap_eV": 3.578, "highest_filled_state_shares": {"O": 0.95, "Si": 0.0, "Hf": 0.04, "Ba": 0.0, "Li": 0.0}, "lowest_empty_state_shares": {"O": 0.65, "Si": 0.32, "Hf": 0.0, "Ba": 0.03, "Li": 0.0}, "threshold_shift_V": -1.77, "largest_force_left_eV_per_angstrom": 0.098, "dopants": {"Ba": {"effective_coordination_number": 5.64, "oxygen_bond_angstrom": 2.707, "share_of_its_oxygens_on_Si": 0.72, "share_of_its_oxygens_on_Hf": 0.48}, "Li": {"effective_coordination_number": 3.01, "oxygen_bond_angstrom": 1.924, "share_of_its_oxygens_on_Si": 0.45, "share_of_its_oxygens_on_Hf": 0.64}}, "Si_O_Si_bridges": 41, "oxygens_on_one_Si": 14, "O_O_bonds": 0}, "structure_from_the_learned_potentials": {"cell_angstrom": [10.5, 10.5, 29.0], "elements": "O O O O O O Si O O O O O Si Si O O Si O O Si O O Si Si O O O Si O Si Si O O O O O Si O O O Si O O Si Si Si O Si Si Si Si Si O O Si Si O O O O O Si O O Si O O O O O O O Hf O Hf Hf O Hf Hf Hf O Hf O O O O O O O Hf Hf O Hf Hf O O O O Hf O O O Hf O O O O Hf O O O O O Hf O O O Hf Hf Hf O Hf O O O Hf Hf O O O O O O O O O O Hf Hf O O O Hf O O O Ba O Li O Li O Ba Ba Li Ba O Li", "tags": "11011101000011110100001111110101011001101010001011111001111110011000000121112121222212212121211121221121211211122111211112222122112212222121112211111111111111", "positions_angstrom": [[0.843, 1.867, 17.486], [3.945, 9.569, 12.52], [5.738, 10.232, 6.469], [10.289, 0.971, 14.659], [1.516, 8.182, 12.151], [4.581, 0.962, 10.815], [6.43, 6.566, 7.697], [10.276, 7.445, 13.985], [1.25, 0.537, 7.582], [0.655, 1.933, 5.462], [3.642, 8.702, 6.907], [6.142, 5.999, 9.219], [3.871, 3.126, 14.041], [5.264, 7.05, 10.183], [10.041, 1.274, 9.269], [6.22, 0.317, 12.874], [0.728, 7.141, 8.098], [2.268, 1.866, 9.602], [9.621, 7.134, 5.552], [8.644, 1.46, 8.436], [10.139, 5.967, 7.856], [3.02, 0.403, 5.789], [5.676, 5.01, 12.307], [9.992, 3.496, 12.453], [7.239, 1.577, 15.053], [8.601, 3.151, 11.707], [9.901, 9.789, 12.569], [2.813, 7.843, 16.421], [0.461, 9.756, 5.356], [6.506, 0.261, 14.522], [0.999, 1.764, 8.619], [4.862, 6.207, 11.503], [2.16, 6.698, 7.446], [0.666, 6.806, 9.734], [6.347, 4.104, 11.071], [4.944, 6.432, 6.983], [1.363, 0.512, 5.966], [7.785, 2.582, 9.313], [0.227, 2.04, 12.256], [7.773, 0.113, 8.21], [3.369, 0.65, 9.774], [8.379, 9.39, 6.04], [4.917, 3.312, 15.272], [7.14, 9.61, 7.097], [4.124, 10.233, 6.847], [3.674, 7.267, 7.618], [4.037, 1.717, 13.247], [10.28, 2.947, 6.447], [10.401, 8.187, 12.607], [0.256, 0.687, 13.181], [2.417, 9.525, 11.983], [7.813, 3.802, 10.466], [8.718, 5.149, 10.037], [0.056, 8.493, 7.503], [9.87, 8.713, 6.05], [4.666, 0.536, 12.401], [0.195, 4.821, 11.611], [1.751, 0.143, 12.926], [7.009, 9.324, 15.028], [3.355, 7.207, 17.913], [9.839, 3.932, 13.967], [9.252, 5.818, 6.499], [8.962, 2.128, 6.985], [4.326, 4.277, 12.947], [10.013, 5.99, 10.628], [9.746, 4.379, 5.856], [3.961, 7.389, 9.213], [6.796, 8.162, 7.76], [7.65, 5.815, 6.905], [4.055, 0.388, 8.34], [0.745, 3.134, 7.762], [2.484, 9.925, 10.396], [5.273, 6.642, 22.113], [9.08, 3.933, 19.319], [3.727, 2.616, 19.449], [1.684, 5.892, 18.141], [5.273, 2.758, 23.587], [7.026, 0.219, 19.454], [3.523, 4.054, 23.217], [1.799, 0.088, 17.971], [1.773, 2.759, 23.589], [7.024, 9.306, 23.214], [0.023, 0.276, 21.828], [7.023, 2.805, 21.632], [10.425, 9.95, 18.164], [5.276, 8.011, 23.584], [5.273, 10.451, 23.639], [3.845, 9.718, 17.901], [3.521, 2.804, 21.632], [5.444, 9.256, 16.664], [3.523, 9.305, 23.214], [0.021, 7.133, 18.052], [7.021, 4.055, 23.216], [0.43, 2.981, 19.051], [5.61, 9.226, 19.753], [1.911, 6.719, 19.987], [3.523, 0.277, 21.825], [6.609, 7.894, 17.509], [8.771, 6.641, 22.115], [0.027, 8.055, 21.628], [1.853, 9.32, 19.61], [2.373, 3.365, 14.505], [0.024, 9.302, 23.216], [1.868, 1.575, 19.87], [3.524, 5.527, 21.827], [0.28, 4.531, 17.627], [8.471, 5.832, 16.236], [1.773, 6.641, 22.112], [3.877, 1.924, 17.616], [7.092, 5.523, 18.743], [2.241, 4.125, 19.139], [8.774, 8.01, 23.586], [8.773, 10.452, 23.644], [5.619, 1.974, 16.589], [5.051, 0.341, 15.32], [6.829, 3.035, 17.687], [0.024, 2.802, 21.635], [9.05, 5.6, 18.06], [10.324, 8.512, 19.541], [7.021, 3.593, 19.555], [8.432, 1.534, 19.981], [5.274, 1.392, 22.114], [3.524, 8.054, 21.63], [1.773, 5.2, 23.64], [5.273, 5.201, 23.641], [6.913, 7.525, 19.469], [1.773, 1.391, 22.116], [8.774, 2.76, 23.589], [8.876, 6.828, 19.963], [5.03, 4.085, 19.614], [8.77, 5.2, 23.643], [7.022, 5.527, 21.827], [5.44, 1.518, 20.012], [7.027, 8.055, 21.629], [1.773, 8.009, 23.583], [7.026, 0.279, 21.826], [1.774, 10.45, 23.642], [3.71, 8.422, 19.559], [0.022, 4.055, 23.218], [1.819, 9.122, 16.441], [5.063, 6.807, 20.052], [8.327, 9.175, 19.47], [8.775, 1.392, 22.117], [0.021, 5.527, 21.829], [9.512, 7.331, 11.492], [6.546, 0.295, 17.53], [5.976, 5.687, 16.012], [6.714, 5.426, 13.433], [1.026, 2.497, 15.56], [4.193, 7.984, 15.588], [3.823, 5.398, 19.973], [6.027, 8.377, 10.547], [7.738, 9.833, 10.937], [9.455, 8.906, 15.972], [8.913, 2.345, 14.865], [1.907, 5.71, 13.673], [1.993, 6.458, 16.107], [8.693, 5.471, 14.358]]}, "structure_after_r2SCAN": {"cell_angstrom": [10.5, 10.5, 29.0], "elements": "O O O O O O Si O O O O O Si Si O O Si O O Si O O Si Si O O O Si O Si Si O O O O O Si O O O Si O O Si Si Si O Si Si Si Si Si O O Si Si O O O O O Si O O Si O O O O O O O Hf O Hf Hf O Hf Hf Hf O Hf O O O O O O O Hf Hf O Hf Hf O O O O Hf O O O Hf O O O O Hf O O O O O Hf O O O Hf Hf Hf O Hf O O O Hf Hf O O O O O O O O O O Hf Hf O O O Hf O O O Ba O Li O Li O Ba Ba Li Ba O Li", "tags": "11011101000011110100001111110101011001101010001011111001111110011000000121112121222212212121211121221121211211122111211112222122112212222121112211111111111111", "positions_angstrom": [[1.556, 1.682, 17.447], [4.213, 9.547, 12.481], [5.738, 10.232, 6.469], [10.687, 0.952, 14.716], [1.794, 8.128, 12.223], [4.651, 1.004, 10.791], [6.43, 6.566, 7.697], [10.592, 7.318, 14.074], [1.25, 0.537, 7.582], [0.655, 1.933, 5.462], [3.642, 8.702, 6.907], [6.142, 5.999, 9.219], [4.294, 3.045, 14.117], [5.271, 7.049, 10.186], [10.047, 1.249, 9.255], [6.55, 0.224, 12.683], [0.728, 7.141, 8.098], [2.268, 1.836, 9.607], [9.621, 7.134, 5.552], [8.644, 1.46, 8.436], [10.139, 5.967, 7.856], [3.02, 0.403, 5.789], [5.86, 5.062, 12.328], [10.19, 3.427, 12.373], [7.706, 1.538, 14.8], [8.776, 3.132, 11.663], [10.196, 9.7, 12.691], [3.548, 7.678, 16.329], [0.461, 9.756, 5.356], [6.984, 0.194, 14.313], [0.999, 1.764, 8.619], [4.939, 6.197, 11.518], [2.16, 6.698, 7.446], [0.704, 6.843, 9.718], [6.476, 4.119, 11.091], [4.944, 6.432, 6.983], [1.363, 0.512, 5.966], [7.851, 2.634, 9.294], [0.368, 1.935, 12.224], [7.773, 0.113, 8.21], [3.418, 0.659, 9.795], [8.379, 9.39, 6.04], [5.402, 3.21, 15.288], [7.14, 9.61, 7.097], [4.124, 10.233, 6.847], [3.674, 7.267, 7.618], [4.484, 1.668, 13.279], [10.28, 2.947, 6.447], [10.703, 8.104, 12.72], [0.53, 0.636, 13.212], [2.669, 9.488, 12.007], [7.926, 3.812, 10.484], [8.804, 5.2, 10.093], [0.056, 8.493, 7.503], [9.87, 8.713, 6.05], [4.961, 0.499, 12.332], [0.407, 4.716, 11.478], [2.035, 0.144, 12.923], [7.609, 9.286, 14.774], [4.094, 7.036, 17.819], [10.165, 3.938, 13.867], [9.252, 5.818, 6.499], [8.962, 2.128, 6.985], [4.6, 4.262, 13.042], [10.158, 5.948, 10.665], [9.746, 4.379, 5.856], [3.961, 7.389, 9.213], [6.796, 8.162, 7.76], [7.65, 5.815, 6.905], [4.055, 0.388, 8.34], [0.745, 3.134, 7.762], [2.611, 9.886, 10.418], [6.049, 6.481, 22.015], [9.801, 3.763, 19.236], [4.461, 2.475, 19.384], [2.426, 5.723, 18.052], [6.048, 2.597, 23.489], [7.785, 0.059, 19.328], [4.299, 3.893, 23.119], [2.592, -0.065, 17.931], [2.549, 2.597, 23.491], [7.8, 9.144, 23.116], [0.799, 0.114, 21.73], [7.799, 2.643, 21.534], [11.216, 9.803, 18.132], [6.052, 7.849, 23.486], [6.049, 10.289, 23.541], [4.627, 9.538, 17.814], [4.297, 2.642, 21.534], [6.156, 9.115, 16.524], [4.299, 9.143, 23.116], [0.776, 6.973, 17.95], [7.797, 3.893, 23.118], [1.156, 2.809, 18.992], [6.384, 9.084, 19.68], [2.655, 6.544, 19.889], [4.299, 0.115, 21.727], [7.349, 7.784, 17.39], [9.547, 6.479, 22.016], [0.802, 7.893, 21.53], [2.643, 9.145, 19.538], [2.793, 3.191, 14.605], [0.799, 9.141, 23.118], [2.627, 1.407, 19.799], [4.3, 5.366, 21.729], [1.012, 4.36, 17.558], [9.143, 5.692, 16.206], [2.549, 6.479, 22.014], [4.557, 1.69, 17.574], [7.839, 5.372, 18.678], [2.988, 3.953, 19.046], [9.55, 7.848, 23.487], [9.549, 10.29, 23.546], [6.26, 1.84, 16.5], [5.613, 0.217, 15.243], [7.532, 2.9, 17.542], [0.8, 2.641, 21.536], [9.801, 5.44, 17.993], [11.118, 8.33, 19.456], [7.747, 3.42, 19.445], [9.201, 1.353, 19.866], [6.05, 1.23, 22.016], [4.3, 7.892, 21.532], [2.549, 5.039, 23.542], [6.049, 5.039, 23.543], [7.678, 7.374, 19.367], [2.549, 1.229, 22.018], [9.55, 2.598, 23.491], [9.645, 6.674, 19.868], [5.761, 3.945, 19.487], [9.545, 5.039, 23.545], [7.798, 5.365, 21.729], [6.229, 1.4, 19.898], [7.803, 7.894, 21.531], [2.549, 7.847, 23.485], [7.802, 0.117, 21.728], [2.55, 10.288, 23.544], [4.497, 8.258, 19.471], [0.798, 3.893, 23.12], [2.568, 8.967, 16.37], [5.827, 6.652, 19.942], [9.085, 9.004, 19.279], [9.551, 1.23, 22.019], [0.797, 5.365, 21.731], [9.755, 7.252, 11.63], [7.281, 0.165, 17.386], [6.613, 5.514, 16.05], [6.959, 5.544, 13.355], [1.581, 2.191, 15.617], [4.929, 7.82, 15.502], [4.57, 5.256, 19.874], [6.044, 8.389, 10.485], [8.058, 9.41, 10.944], [9.948, 8.937, 16.083], [9.365, 2.388, 14.918], [2.145, 5.454, 13.706], [2.733, 6.292, 16.008], [9.334, 5.669, 14.362]]}, "run_times": ["melt and quench of 2 cells with the learned potential PET-MAD, 64 runs (158 atoms): 1,966 to 4,964 s each on 4 vCPUs (AMD EPYC, Intel Xeon).", "r²SCAN relaxation, 126 runs (158 atoms): 101 to 1,729 s each on 16 vCPUs (AMD EPYC, Intel Xeon).", "HSE06 single point, 4 runs (158 atoms): 410 to 620 s each on 16 vCPUs (AMD EPYC)."]}